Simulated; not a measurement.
{"formula": "La2Zn4Ga3Sn", "space_group": "P-4m2", "property": "plasma frequency and Fermi velocity", "method": {"name": "r²SCAN", "program": "The DFT code and BoltzTraP2 26.3.1", "known_error": "In our tests on 28 metals, its plasma frequencies missed the measured ones by 13% in the median and were mostly too high, most of all in the magnets Fe and FeSn, at 1.7 and 2.6 times the measured."}, "notes": ["BoltzTraP2 interpolated the bands from 1650 irreducible k-points. The sums over the Fermi surface are at 300 K, without spin–orbit coupling. The plasma frequency is Drude's, unscreened. All electrons are taken to have one mean free path λ, which isn't calculated. Correlations that make electrons heavier are left out."], "values": {"plasma_frequency_eV": 3.93, "rms_fermi_velocity_1e5_m_per_s": 6.76, "resistivity_times_mean_free_path_1e-16_ohm_m2": 23.9, "lowest_plasma_frequency_eV": 2.83, "highest_plasma_frequency_eV": 4.37, "resistivity_times_mean_free_path_along_best_axis_1e-16_ohm_m2": 20.7, "resistivity_times_mean_free_path_along_worst_axis_1e-16_ohm_m2": 34.2}, "structure": {"cell": {"a": 4.376, "c": 10.653}, "sites": [["La", "2g", 0, 0.5, 0.2386], ["Zn", "1a", 0, 0, 0], ["Zn", "1b", 0.5, 0.5, 0], ["Zn", "2g", 0, 0.5, 0.6455], ["Ga", "1c", 0.5, 0.5, 0.5], ["Ga", "2g", 0, 0.5, 0.8739], ["Sn", "1d", 0, 0, 0.5]], "relaxed_in": "r²SCAN", "starting_structure": "a calculated one from the Alexandria database"}, "ground_state": {"method": "r²SCAN", "program": "dft", "energy_above_hull_meV_per_atom": 21, "magnetic_order": "none"}, "notes_on_the_results": {"notes": ["The plasma frequency is 4.37 eV in the ab plane and 2.83 along c, with a root mean square of 3.93. On their own k-mesh, these sums have 0.26 states per eV and atom at the Fermi level.", "The resistivity times λ is 20.7 × 10⁻¹⁶ Ω m² in the ab plane and 34.2 along c, with a harmonic mean of 23.9."]}, "run_times": {"this_property": ["r²SCAN single point with band energies (10 atoms, 256 k-points, bands at 50 k-points): 23 s on 4 vCPUs (AMD EPYC).", "r²SCAN single point with band energies, 8 runs (10 atoms, 256 k-points): from 13 s (bands at 105 k-points) to 70 s (bands at 1,650 k-points) on 16 vCPUs (AMD EPYC), summing to 4.0 min.", "BoltzTraP2, band interpolation and Boltzmann transport, 5 runs (10 atoms): from 5 s (6 bands, 50 irreducible k-points) to 26 s (6 bands, 1,650 irreducible k-points) on 4 vCPUs (AMD EPYC), summing to 53 s.", "Together these used 70 vCPU-minutes."]}}